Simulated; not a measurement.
{"formula": "ZnInGaSe2S2", "space_group": "C2", "property": "lattice thermal conductivity", "of": {"temperature_K": 300}, "method": {"name": "the phonons' Boltzmann equation with three-phonon, four-phonon and isotope scattering, and wave-like tunnelling between branches, on forces from r²SCAN", "program": "The DFT code, phono3py 4.13 and FourPhonon 1.3, with our own scripts for the force constants", "known_error": "In our test of r²SCAN near 300 K on 44 crystals that are bonded in three dimensions, it lay typically 13% above single crystals' measured values and 50% above polycrystals', and one in ten was off by a factor of 2."}, "notes": ["In and Ga are ordered here on sites with like surroundings, over which a real sample may mix them at random. The conductivity is the ordered model's. Scattering by disorder is left out, so the disordered alloy's may be several times lower, above all where it mixes unlike masses.", "The conductivity is a mean over directions, for the perfect lattice as it is at 0 K, whether or not that survives to this temperature.", "The force constants were fitted to the forces in 206 randomly displaced supercells, with Born charges found by perturbation theory with r²SCAN.", "The strongest bonds set the cubic forces' share, which says little of a loosely held atom.", "The carriers' medians are weighted by the heat that each mode carries, and that of the free path needn't be the product of the other two. These medians follow whichever modes still carry the heat, so more scattering can raise them.", "Branches are counted from the lowest at each wavevector.", "The phonons' mesh has 1,638 wavevectors, and a listed mode's share of the heat is that of all its equivalent wavevectors together. The modes nearest Γ also stand for the longer waves that the mesh misses, so their shares, and those of the lowest frequencies, depend on the mesh.", "Tunnelling between branches is in the conductivity, and is left out of the shares of the heat and of the medians.", "The grains' walls are taken to scatter every phonon. The values by axis within one grain include tunnelling.", "Wavevectors q are in the reciprocal axes of the conventional cell.", "The remaining notes are on the crystal's structure and ground state.", "The gap in r²SCAN is typically 20 to 30% too narrow, by our tests."], "values": {"conductivity_W_per_m_K": 8.0, "conductivity_by_axis_W_per_m_K": {"a": 6.8, "b": 9.3, "c": 7.1}, "principal_conductivities_W_per_m_K": [6.8, 7.9, 9.3], "isotopically_pure_conductivity_W_per_m_K": 8.1, "conductivity_in_100_nm_grains_W_per_m_K": 3.7, "conductivity_by_axis_within_one_100_nm_grain_W_per_m_K": {"a": 3.1, "b": 4.4, "c": 3.3}, "frequency_below_which_heat_is_carried_in_100_nm_grains_cm-1": {"50%": 48, "90%": 85}, "percent_of_heat_by_the_lowest_three_branches_in_100_nm_grains": 83, "lattice_thermal_diffusivity_mm2_per_s": 5.1, "isochoric_heat_capacity_MJ_per_m3_K": 1.57, "heat_carriers": {"median_free_path_nm": 120, "median_speed_km_per_s": 2.2, "median_lifetime_ps": 46, "percent_of_heat_capacity_that_carries_half_the_heat": 0.97}, "frequency_below_which_heat_is_carried_cm-1": {"50%": 38, "90%": 67}, "percent_of_heat_by_frequency_cm-1": {"0 to 20": 17, "20 to 30": 18, "30 to 40": 18, "40 to 50": 18, "50 to 60": 14, "60 to 70": 6, "70 to 80": 3, "80 to 90": 2, "over 90": 4}, "percent_of_heat_by_branch": {"1": 35, "2": 30, "3": 27, "4": 2, "5": 2, "6": 1, "7 to 21": 4}, "modes_that_carry_the_most_heat": [{"branch": 3, "at": "q = (0, 1/7, 0)", "equivalent_wavevectors": 2, "frequency_cm-1": 16, "speed_km_per_s": 3.6, "lifetime_ps": 260, "percent_of_heat": 1.9}, {"branch": 3, "at": "q = (1/9, 0, −1/13)", "equivalent_wavevectors": 2, "frequency_cm-1": 20, "speed_km_per_s": 3.9, "lifetime_ps": 170, "percent_of_heat": 1.7}, {"branch": 3, "at": "q = (0, 0, 1/13)", "equivalent_wavevectors": 2, "frequency_cm-1": 23, "speed_km_per_s": 3.6, "lifetime_ps": 160, "percent_of_heat": 1.6}, {"branch": 1, "at": "q = (1/9, 0, −1/13)", "equivalent_wavevectors": 2, "frequency_cm-1": 10, "speed_km_per_s": 2.2, "lifetime_ps": 480, "percent_of_heat": 1.5}, {"branch": 3, "at": "q = (1/9, 0, 0)", "equivalent_wavevectors": 2, "frequency_cm-1": 23, "speed_km_per_s": 3.5, "lifetime_ps": 150, "percent_of_heat": 1.4}, {"branch": 2, "at": "q = (0, 1/7, 0)", "equivalent_wavevectors": 2, "frequency_cm-1": 13, "speed_km_per_s": 2.7, "lifetime_ps": 330, "percent_of_heat": 1.4}, {"branch": 1, "at": "q = (1/9, 1/7, 0)", "equivalent_wavevectors": 4, "frequency_cm-1": 14, "speed_km_per_s": 2.2, "lifetime_ps": 230, "percent_of_heat": 1.3}, {"branch": 3, "at": "q = (1/9, 1/7, −1/13)", "equivalent_wavevectors": 4, "frequency_cm-1": 29, "speed_km_per_s": 4.2, "lifetime_ps": 70, "percent_of_heat": 1.3}], "heat_capacity_weighted_anharmonic_linewidth_percent_of_frequency": 1.2, "cubic_forces_at_classical_thermal_displacements_percent_of_harmonic": 19, "four_phonon_percent_of_heat_carrying_phonons_scattering": 8, "tunnelling_percent_of_conductivity": 1}, "structure": {"cell": {"a": 7.875, "b": 10.731, "c": 5.643, "beta": 134.23}, "sites": [["Zn", "2a", 0, 0, 0], ["In", "2a", 0, 0.5042, 0], ["Ga", "2b", 0, 0.7602, 0.5], ["Se", "4c", 0.2279, 0.1433, 0.4767], ["S", "4c", 0.2326, 0.8715, 0.9844]], "relaxed_in": "r²SCAN", "starting_structure": "a calculated one from the Open Quantum Materials Database"}, "ground_state": {"method": "r²SCAN", "program": "dft", "energy_above_hull_meV_per_atom": 18, "magnetic_order": "none"}, "notes_on_the_results": {"notes": ["The direction of the lowest principal value lies 13° from a.", "The conductivity would be 9% higher without four-phonon scattering, and 1% lower in the relaxation-time approximation.", "Our own correction for the longest sound waves, which phono3py's mesh samples poorly, gives 11% of the conductivity.", "By the fitted force constants, the lowest optical mode at Γ is 76 cm⁻¹, with 47% of its kinetic energy on Se, 28% on In and 15% on Zn; and the lowest mode of the waves that double the cell, at q = (0, 0, 1/2), is 43 cm⁻¹, with 37% of its kinetic energy on Se, 27% on In, 17% on Ga and 13% on Zn. A mode can be low because its atoms are heavy, so these shares needn't show which atom is held most loosely.", "A separate calculation of its harmonic spectrum, by frozen waves, found no imaginary mode at its own wavevectors."]}, "run_times": {"this_property": ["Drawing of randomly displaced supercells: 2 s on 4 vCPUs (AMD EPYC).", "r²SCAN single point, 192 runs: from 11 s (21 atoms, 12 k-points) to 32 s (35 atoms, 2×2×2 k-mesh) on 4 vCPUs (AMD EPYC), summing to 65 min.", "r²SCAN single point, 18 runs: from 10 s (35 atoms, 12 k-points) to 16 s (35 atoms, 16 k-points) on 16 vCPUs (AMD EPYC), summing to 3.5 min.", "r²SCAN DFPT permittivity and Born charges with their ground state (7 atoms, 96 k-points, further k-points of its own for the field's response): 32 s on 16 vCPUs (AMD EPYC).", "phono3py and FourPhonon, phonon Boltzmann transport with three-phonon scattering and randomly sampled four-phonon processes, after a fit of force constants to given forces (7 atoms, 1,638 three-phonon q-points): 4.8 min on 16 vCPUs (Intel Xeon).", "Together these used 6.7 vCPU-hours."]}}